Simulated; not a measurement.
{"formula": "CaZrSb2", "space_group": "R3m", "property": "plasma frequency and Fermi velocity", "method": {"name": "r²SCAN+rVV10", "program": "The DFT code and BoltzTraP2 26.3.1", "known_error": "In our tests on 28 metals, its plasma frequencies missed the measured ones by 13% in the median and were mostly too high, most of all in the magnets Fe and FeSn, at 1.7 and 2.6 times the measured."}, "notes": ["BoltzTraP2 interpolated the bands from 512 irreducible k-points. The sums over the Fermi surface are at 300 K, without spin–orbit coupling. The plasma frequency is Drude's, unscreened. All electrons are taken to have one mean free path λ, which isn't calculated. Correlations that make electrons heavier are left out."], "values": {"plasma_frequency_eV": 2.8, "rms_fermi_velocity_1e5_m_per_s": 5.82, "resistivity_times_mean_free_path_1e-16_ohm_m2": 37.7, "lowest_plasma_frequency_eV": 2.63, "highest_plasma_frequency_eV": 2.88, "resistivity_times_mean_free_path_along_best_axis_1e-16_ohm_m2": 35.1, "resistivity_times_mean_free_path_along_worst_axis_1e-16_ohm_m2": 44.3}, "structure": {"cell": {"a": 4.191, "c": 22.357}, "sites": [["Ca", "3a", 0, 0, 0], ["Zr", "3a", 0, 0, 0.1703], ["Sb", "3a", 0, 0, 0.5767], ["Sb", "3a", 0, 0, 0.7607]], "relaxed_in": "r²SCAN+rVV10", "starting_structure": "a calculated one from the Alexandria database"}, "ground_state": {"method": "r²SCAN+rVV10", "program": "dft", "energy_above_hull_meV_per_atom": 63, "magnetic_order": "none"}, "notes_on_the_results": {"notes": ["The plasma frequency is 2.88 eV in the ab plane and 2.63 along c, with a root mean square of 2.80. On their own k-mesh, these sums have 0.25 states per eV and atom at the Fermi level.", "The resistivity times λ is 35.1 × 10⁻¹⁶ Ω m² in the ab plane and 44.3 along c, with a harmonic mean of 37.7.", "The remaining notes are on the crystal's structure and ground state.", "The crystal lies 63 meV per atom above another structure of this formula, one from Alexandria in space group R-3m."]}, "run_times": {"this_property": ["r²SCAN+rVV10 single point with band energies, 2 runs (4 atoms, 400 k-points): 20 s (bands at 88 k-points) and 29 s (bands at 213 k-points) on 4 vCPUs (Intel Xeon).", "r²SCAN+rVV10 single point with band energies, 3 runs (4 atoms, 400 k-points): from 5 s to 10 s (both of those: bands at 320 k-points) on 16 vCPUs, summing to 21 s.", "BoltzTraP2, band interpolation and Boltzmann transport, 3 runs (4 atoms, 4 bands): from 5 s (88 irreducible k-points) to 6 s (512 irreducible k-points) on 4 vCPUs (AMD EPYC), summing to 17 s.", "Together these used 10 vCPU-minutes."]}}